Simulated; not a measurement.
{"formula": "ZnIn2S4", "space_group": "P6_3mc", "property": "orbital make-up of the electronic states", "method": {"name": "r²SCAN+rVV10, with Löwdin's projections of the states", "program": "our DFT code", "known_error": "In our tests on 61 crystals, our DFT code and VASP agreed within 0.05 eV on a centre and 1 point on a share nine times in ten, but another choice of orbitals often changes a share by 10 to 60% of itself, and typically moves a centre by 0.1 eV, or by 0.3 for an early metal's d and 0.7 for a metal's p."}, "notes": ["Our DFT code projects the states on free atoms' orbitals, made orthogonal by Löwdin's method, and our own script averages over energy, so counts and shares are approximate.", "A shell's centre is the mean energy of the middle 80% of its filled states, over all its element's atoms, and its marks are the means around their 10% and 90% points. Its count includes its share of the bonds, so a formally empty shell has one too.", "In our tests against measurement (in arXiv:1505.05245 and arXiv:2007.11150), r²SCAN put the d states of Zn and Cd 1.6 to 3.2 eV too high.", "Energies are from the valence-band top, and states are counted down to −17 eV. A shell may have gaps between its marks, so its centre is a mean and needn't be a level. Weight in a distant band can pull a mark far out, and the centre too.", "The shares of the highest filled and the lowest empty state are means over any states that are degenerate with them. Those within 0.3 eV can differ, since a flatter band nearby can outweigh that state.", "The rest of the states lies in shells that aren't named, such as most elements' outer s, or in no orbital, as between the atoms. Most metals' empty p shells aren't projected on, so their neighbours' counts and shares take in part of that weight.", "These states are calculated without spin–orbit coupling, which would split In 5p.", "The remaining notes are on the crystal's structure and ground state.", "A real form can lie above another if it is made at high pressure or temperature. DFT can also misrank two forms, as r²SCAN puts rutile above anatase, and hcp Co above bcc."], "caution": "The crystal's structure or ground state is in some doubt; see the notes after the results.", "values": {"filled_shells": {"Zn 3d": {"electrons_per_atom": 10.0, "centre_eV": -5.88, "lower_mark_eV": -6.2, "upper_mark_eV": -5.1}, "In 5s": {"electrons_per_atom": 0.9, "centre_eV": -7.33, "lower_mark_eV": -14.0, "upper_mark_eV": -4.5}, "In 5p": {"electrons_per_atom": 1.5, "centre_eV": null, "lower_mark_eV": null, "upper_mark_eV": -2.8}, "S 3p": {"electrons_per_atom": 4.8, "centre_eV": -3.16, "lower_mark_eV": -6.1, "upper_mark_eV": -0.9}}, "shares_within_0.3_eV_of_the_valence_band_top_percent": {"S 3p": 86, "Zn 3d": 10, "the rest": 4}, "shares_within_0.3_eV_of_the_conduction_band_bottom_percent": {"In 5s": 44, "S 3p": 33, "In 5p": 3, "the rest": 20}, "shares_of_the_highest_filled_state_percent": {"S 3p": 87, "Zn 3d": 10, "the rest": 3}, "shares_of_the_lowest_empty_state_percent": {"In 5s": 49, "S 3p": 25, "In 5p": 1, "the rest": 25}}, "structure": {"cell": {"a": 3.875, "c": 24.458}, "sites": [["Zn", "2a", 0, 0, 0], ["In", "2b", "1/3", "2/3", 0.1562], ["In", "2b", "1/3", "2/3", 0.8187], ["S", "2a", 0, 0, 0.1051], ["S", "2a", 0, 0, 0.3619], ["S", "2b", "1/3", "2/3", 0.7189], ["S", "2b", "1/3", "2/3", 0.9791]], "relaxed_in": "r²SCAN+rVV10", "starting_structure": "a measured one from the Crystallography Open Database"}, "ground_state": {"method": "r²SCAN+rVV10", "program": "our DFT code", "energy_above_hull_meV_per_atom": 79, "magnetic_order": "none"}, "notes_on_the_results": {"notes": ["Part of In 5p lies far down, among the s bands, which pull its lower mark down to −14.0 eV, and can pull its centre too, which comes out at −6.94 eV, so neither is given as a value.", "The remaining notes are on the crystal's structure and ground state.", "The crystal's relaxation moved far from the starting structure.", "The crystal lies 79 meV per atom above another structure of this formula, one from the Materials Project in space group Fd-3m.", "At its size, the gap in r²SCAN+rVV10 is typically 20 to 40% too narrow, by our tests, and can be under half the real one."]}, "run_times": {"this_property": ["Our DFT code, r²SCAN+rVV10 single point with density of states (14 atoms, 243 k-points, 867-point k-mesh for the density of states): 29 s on 16 vCPUs (AMD EPYC)."]}}